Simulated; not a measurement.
{"formula": "K(NH3)2Cl", "space_group": "C2/c", "property": "band gap", "method": {"name": "HSE06, without phonons or spin–orbit coupling, but for the values that name the coupling", "program": "dft"}, "notes": ["HSE06's band edges were sought on its k-mesh, at points where the ground state's bands lie at or near their edges, and where its own levels pointed to a narrower gap. So a place that symmetry doesn't fix is usually taken from those bands, and is only rough.", "Coordinates of k are in the reciprocal axes of the conventional cell."], "values": {"band_gap_eV": 5.99, "gap_type": "indirect", "valence_top_at": "near k = (0.5, 0, −0.14)", "conduction_bottom_at": "Γ", "least_direct_gap_eV": 6.04, "least_direct_gap_at": "Γ", "band_gap_with_spin_orbit_eV": 5.99}, "structure": {"cell": {"a": 6.285, "b": 12.637, "c": 6.304, "beta": 116.12}, "sites": [["K", "4e", 0, 0.2191, 0.25], ["N", "8f", 0.2234, 0.0855, 0.667], ["H", "8f", 0.0486, 0.0727, 0.6179], ["H", "8f", 0.2035, 0.4864, 0.3353], ["H", "8f", 0.2064, 0.3936, 0.1585], ["Cl", "4e", 0, 0.6645, 0.25]], "relaxed_in": "r²SCAN+rVV10", "starting_structure": "a calculated one from the Alexandria database"}, "ground_state": {"method": "r²SCAN+rVV10", "program": "dft", "energy_above_hull_meV_per_atom": 27, "band_gap_eV": 5.08, "magnetic_order": "none"}, "notes_on_the_results": {"notes": ["Spin–orbit coupling doesn't change the gap in r²SCAN on this structure, and so is taken not to change HSE06's."], "on_the_method": {"known_error": "In our tests on ten ionic halides to which it gave 4 to 6 eV, HSE06 was 1.1 to 2.6 eV narrower than the measured band gap."}}, "run_times": {"this_property": ["HSE06 single point with band energies (20 atoms, 3×3×3 k-mesh, bands at 8 k-points): 11 s on 16 vCPUs (Intel Xeon).", "r²SCAN single point (20 atoms, 48 k-points): 11 s on 4 vCPUs (Intel Xeon).", "r²SCAN single point (20 atoms, 192 k-points): 4 s on 16 vCPUs (AMD EPYC).", "r²SCAN single point with band energies, 2 runs (20 atoms, 48 k-points): 8 s (bands at 40 k-points) and 11 s (bands at 98 k-points) on 16 vCPUs (Intel Xeon).", "r²SCAN single point with band energies (20 atoms, 48 k-points, bands at 10 k-points): 6 s on 4 vCPUs (Intel Xeon).", "r²SCAN+SOC single point with band energies (20 atoms, 48 k-points, with a search for the band edges over many further k-points): 17 s on 16 vCPUs (Intel Xeon).", "Together these used 15 vCPU-minutes.", "Of these, the runs added for a study of the band edges with spin–orbit coupling (methods run: r²SCAN, r²SCAN+SOC) used 12 vCPU-minutes.", "A calculation may also rest on runs that weren't added for it."]}}